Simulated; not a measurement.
{"formula": "MgGeAs2", "space_group": "I-42d", "property": "phonon spectrum", "method": {"name": "harmonic phonons by finite displacements in r²SCAN", "program": "The DFT code for the forces and phonopy 4.13 for the interpolation, with our own scripts for the force constants and sums", "known_error": "In our tests of r²SCAN on insulators without moments, the highest optical frequency at Γ, without any longitudinal shift, was typically 1.3% from the measured one (91 crystals) and the entropy at 298 K 1.2% (62), with nine in ten within about 6 and 4%, but one soft polar mode was 30% too low."}, "notes": ["The force constants are from frozen waves at 4 distinct wavevectors, on a superlattice that is at least 11 Å across.", "The LO–TO splitting is from Born charges and ε∞ found by perturbation theory with r²SCAN.", "The optical frequencies at Γ are without the shift of the longitudinal modes.", "The sums over the modes are given whether or not the crystal survives to each temperature, and leave out anharmonicity and thermal expansion.", "An instability between the calculated wavevectors could be missed, as could a weak one to a uniform strain.", "The Debye temperature is that of a Debye spectrum with the same mean frequency, and can lie far from the usual one, which rests on the sound waves.", "The dispersion's lines are in the reciprocal axes of the conventional cell, and run from Γ up to the wave that doubles the primitive cell. A point with * is interpolated, which is least sure for the lowest branches, and can make a real mode imaginary. At ζ = 0 the longitudinal modes have their shift for that direction.", "Wavevectors q are in the reciprocal axes of the conventional cell.", "The remaining notes are on the crystal's structure and ground state.", "The gap in r²SCAN is typically 20 to 30% too narrow, by our tests."], "structure": {"cell": {"a": 5.962, "c": 11.097}, "sites": [["Mg", "4a", 0, 0, 0], ["Ge", "4b", 0, 0, 0.5], ["As", "8d", 0.2752, 0.25, 0.125]], "relaxed_in": "r²SCAN", "starting_structure": "a calculated one from the Materials Project"}, "values": {"has_imaginary_modes": false, "highest_frequency_cm-1": 322, "optical_frequencies_at_gamma_cm-1": [77, 77, 107, 110, 110, 119, 171, 190, 202, 240, 240, 247, 259, 259, 259, 277, 285, 285, 289, 293, 293], "highest_longitudinal_frequency_at_gamma_cm-1": 322, "frequencies_at_zone_boundary_cm-1": {"q = (1/2, 0, 1/2)": [54, 69, 77, 86, 89, 100, 112, 123, 125, 141, 164, 191, 236, 242, 253, 260, 264, 265, 271, 276, 290, 295, 297, 304], "q = (1/2, 1/2, 0)": [59, 59, 60, 60, 76, 76, 104, 104, 157, 157, 196, 196, 250, 250, 257, 257, 264, 264, 280, 280, 288, 288, 293, 293], "q = (0, 0, 1)": [67, 67, 73, 73, 73, 73, 88, 88, 121, 121, 206, 206, 257, 257, 257, 257, 262, 262, 283, 283, 290, 290, 302, 302]}, "dispersion_cm-1": {"(ζ, 0, 0)": {"ζ = 0": [0, 0, 0, 77, 77, 107, 110, 111, 119, 171, 190, 202, 239, 240, 247, 259, 259, 260, 277, 285, 285, 289, 293, 322], "ζ = 1/4*": [38, 40, 60, 82, 85, 92, 108, 115, 123, 160, 182, 196, 240, 242, 244, 258, 261, 264, 274, 281, 287, 292, 292, 318], "ζ = 1/2*": [63, 68, 70, 76, 96, 101, 110, 117, 131, 140, 166, 187, 236, 248, 251, 260, 264, 266, 269, 276, 289, 291, 297, 308], "ζ = 3/4*": [69, 71, 73, 78, 83, 84, 93, 101, 126, 132, 185, 195, 249, 254, 260, 261, 262, 267, 278, 281, 286, 289, 299, 303], "ζ = 1": [67, 67, 73, 73, 73, 73, 88, 88, 121, 121, 206, 206, 257, 257, 257, 257, 262, 262, 283, 283, 290, 290, 302, 302]}, "(ζ, ζ, 0)": {"ζ = 0": [0, 0, 0, 77, 77, 107, 110, 111, 119, 171, 190, 202, 239, 240, 247, 259, 259, 260, 277, 285, 285, 289, 293, 322], "ζ = 1/8*": [25, 30, 45, 77, 83, 98, 106, 115, 120, 166, 186, 199, 241, 241, 245, 258, 259, 263, 276, 284, 285, 290, 293, 318], "ζ = 1/4*": [46, 56, 77, 78, 80, 89, 101, 115, 119, 163, 186, 195, 237, 246, 248, 259, 261, 266, 276, 280, 286, 292, 294, 308], "ζ = 3/8*": [57, 63, 71, 71, 79, 79, 90, 114, 134, 168, 192, 194, 239, 251, 254, 260, 263, 266, 278, 279, 289, 290, 295, 295], "ζ = 1/2": [59, 59, 60, 60, 76, 76, 104, 104, 157, 157, 196, 196, 250, 250, 257, 257, 264, 264, 280, 280, 288, 288, 293, 293]}, "(0, 0, ζ)": {"ζ = 0": [0, 0, 0, 77, 77, 107, 110, 110, 119, 171, 190, 202, 239, 239, 247, 259, 259, 262, 285, 285, 289, 293, 293, 295], "ζ = 1/4*": [18, 18, 32, 77, 77, 105, 106, 106, 113, 171, 191, 199, 243, 243, 249, 259, 259, 262, 286, 286, 289, 293, 293, 295], "ζ = 1/2*": [36, 36, 63, 76, 76, 96, 96, 100, 101, 164, 196, 199, 250, 250, 254, 259, 259, 260, 286, 286, 288, 294, 295, 295], "ζ = 3/4*": [54, 54, 74, 74, 85, 85, 91, 92, 94, 145, 202, 204, 256, 256, 256, 258, 260, 260, 284, 284, 288, 292, 300, 300], "ζ = 1": [67, 67, 73, 73, 73, 73, 88, 88, 121, 121, 206, 206, 257, 257, 257, 257, 262, 262, 283, 283, 290, 290, 302, 302]}}, "density_of_states": {"bin_width_cm-1": 20, "percent_of_modes": [0, 1, 5, 11, 11, 7, 2, 3, 4, 6, 0, 1, 14, 16, 15, 3, 0]}, "mean_frequency_cm-1": 190, "mean_frequency_by_element_cm-1": {"Mg": 243, "Ge": 188, "As": 165}, "debye_temperature_of_the_mean_frequency_K": 365, "widest_gap_cm-1": 30, "branch_groups": [{"branches": 12, "range_cm-1": [0, 206], "kinetic_energy_percent": {"As": 68, "Ge": 21, "Mg": 11}}, {"branches": 12, "range_cm-1": [236, 322], "kinetic_energy_percent": {"Mg": 39, "As": 32, "Ge": 29}}], "zero_point_energy_meV_per_atom": 35.4, "vibrational_free_energy_meV_per_atom": {"50 K": 35, "100 K": 31, "200 K": 13, "298 K": -15, "600 K": -143, "1000 K": -373}, "vibrational_entropy_J_per_K_mol_atoms": {"50 K": 3.7, "100 K": 10.7, "200 K": 23.0, "298 K": 31.8, "600 K": 48.5, "1000 K": 61.1}, "isochoric_heat_capacity_J_per_K_mol_atoms": {"50 K": 6.6, "100 K": 14.1, "200 K": 20.9, "298 K": 23.0, "600 K": 24.4, "1000 K": 24.8}, "isochoric_specific_heat_at_298_K_J_per_g_K": 0.372, "mean_on_site_force_constant_N_per_m": {"Mg": 94, "Ge": 182, "As": 151}, "rms_displacement_along_one_axis_at_298_K_Å": {"Mg": 0.118, "Ge": 0.095, "As": 0.1}, "rms_displacement_along_one_axis_at_0_K_Å": {"Mg": 0.061, "Ge": 0.042, "As": 0.044}, "rms_displacement_by_axis_at_298_K_Å": {"Mg": {"c": 0.126, "perpendicular to c": 0.114}, "Ge": {"c": 0.093, "perpendicular to c": 0.097}, "As": {"c": 0.105, "perpendicular to c": 0.097}}}, "ground_state": {"method": "r²SCAN", "program": "dft", "energy_above_hull_meV_per_atom": 8, "magnetic_order": "none"}, "notes_on_the_results": {"notes": ["The zone's boundary is listed only where a wave doubles the cell. The softest mode there has 60% of its kinetic energy on As and 33% on Ge. As moves furthest."]}, "run_times": {"this_property": ["r²SCAN single point, 9 runs (8 atoms, 128 k-points): 10 to 26 s each on 4 vCPUs (AMD EPYC), summing to 2.9 min.", "r²SCAN single point, 23 runs (16 atoms, 64 k-points): 10 to 17 s each on 16 vCPUs, summing to 5.4 min.", "r²SCAN DFPT permittivity and Born charges with their ground state (8 atoms, 147 k-points, 8×8×8 k-mesh for the density and further k-points of its own for the field's response): 40 s on 16 vCPUs (AMD EPYC).", "phonopy, phonon spectrum and thermal properties from given force constants (8 atoms): 2 s on 4 vCPUs (AMD EPYC).", "phonopy, phonon density of states from given force constants (8 atoms): 2 s on 4 vCPUs (AMD EPYC).", "phonopy, phonon dispersion from given force constants (8 atoms): 2 s on 4 vCPUs (AMD EPYC).", "Together these used 1.8 vCPU-hours."]}}